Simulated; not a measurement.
{"formula": "Ti8O15", "space_group": "P-1", "property": "infrared spectrum", "method": {"name": "r²SCAN+U (U = 1.4 eV on Ti), from the harmonic vibrations at Γ and the Born charges, with those charges from Berry phases, and with the electronic permittivity in HSE06", "program": "dft", "known_error": "In our tests of r²SCAN on 200 measured infrared and Raman lines of 41 crystals, half of the frequencies were within 1.6% and nine in ten within 7%, soft ones worst, but no intensity was compared with a measurement; none of those tests was on a magnet."}, "notes": ["In our tests HSE06's electronic permittivity was 5% below the measured one in MnO, and 7 to 25% below PBEsol+U's in four oxides.", "By symmetry, the optical modes are 69Ag, seen in Raman spectra alone; and 66Au, seen in infrared spectra alone.", "Only a few kinds of bond are examined in naming a mode's motion, so it may also stretch others.", "The lines are at their harmonic, transverse frequencies. Stability away from Γ wasn't calculated. Intensities are areas, averaged over directions and for a mole of the formula as it's written. A relative one has the largest as 100, and is null where symmetry forbids the line. Only the main shares of the kinetic energy are given.", "The remaining notes are on the crystal's structure and ground state.", "r²SCAN+U can choose the wrong magnetic order, or give one to a crystal that really has none.", "A U can give moments to a compound with one d electron that really has none, as it does the metal SrVO₃, and VO₂, whose ions really pair."], "structure": {"cell": {"a": 5.562, "b": 7.135, "c": 13.422, "alpha": 100.69, "beta": 96.26, "gamma": 108.39}, "sites": [["Ti", "2i", 0.0088, 0.3121, 0.3084], ["Ti", "2i", 0.0313, 0.8199, 0.3134], ["Ti", "2i", 0.2697, 0.2775, 0.9519], ["Ti", "2i", 0.274, 0.7748, 0.9489], ["Ti", "2i", 0.327, 0.3924, 0.5628], ["Ti", "2i", 0.3278, 0.894, 0.5682], ["Ti", "2i", 0.3577, 0.5361, 0.1819], ["Ti", "2i", 0.3593, 0.0328, 0.1759], ["O", "2i", 0.0021, 0.6453, 0.8376], ["O", "2i", 0.0482, 0.2802, 0.4455], ["O", "2i", 0.068, 0.858, 0.0514], ["O", "2i", 0.085, 0.4452, 0.653], ["O", "2i", 0.1064, 0.0654, 0.2573], ["O", "2i", 0.2319, 0.1416, 0.611], ["O", "2i", 0.2663, 0.7671, 0.218], ["O", "2i", 0.2829, 0.326, 0.8216], ["O", "2i", 0.3001, 0.9299, 0.4219], ["O", "2i", 0.3073, 0.5495, 0.0258], ["O", "2i", 0.3506, 0.8553, 0.7173], ["O", "2i", 0.3788, 0.4815, 0.3124], ["O", "2i", 0.409, 0.2627, 0.1074], ["O", "2i", 0.4217, 0.0587, 0.9218], ["O", "2i", 0.4292, 0.6519, 0.524]], "relaxed_in": "r²SCAN+U (U = 1.4 eV on Ti)", "starting_structure": "a measured one from the Crystallography Open Database"}, "values": {"infrared_active_lines": 66, "strongest_line_cm-1": 296, "its_intensity_km_per_mol": 4969, "total_intensity_km_per_mol": 45632, "highest_polar_longitudinal_frequency_cm-1": 842, "lines": [{"frequency_cm-1": 96, "symmetry": "Au", "relative_intensity": 4, "raman_active": false, "kinetic_energy": "Ti 76%, O 24%"}, {"frequency_cm-1": 97, "symmetry": "Ag", "relative_intensity": null, "raman_active": true, "kinetic_energy": "Ti 83%, O 17%"}, {"frequency_cm-1": 114, "symmetry": "Ag", "relative_intensity": null, "raman_active": true, "kinetic_energy": "Ti 88%"}, {"frequency_cm-1": 116, "symmetry": "Au", "relative_intensity": 4, "raman_active": false, "kinetic_energy": "Ti 72%, O 28%"}, {"frequency_cm-1": 124, "symmetry": "Ag", "relative_intensity": null, "raman_active": true, "kinetic_energy": "Ti 78%, O 22%"}, {"frequency_cm-1": 131, "symmetry": "Ag", "relative_intensity": null, "raman_active": true, "kinetic_energy": "Ti 91%"}, {"frequency_cm-1": 134, "symmetry": "Au", "relative_intensity": 4, "raman_active": false, "kinetic_energy": "Ti 89%"}, {"frequency_cm-1": 141, "symmetry": "Au", "relative_intensity": 23, "raman_active": false, "kinetic_energy": "Ti 86%"}, {"frequency_cm-1": 145, "symmetry": "Ag", "relative_intensity": null, "raman_active": true, "kinetic_energy": "Ti 74%, O 26%"}, {"frequency_cm-1": 153, "symmetry": "Au", "relative_intensity": 39, "raman_active": false, "kinetic_energy": "Ti 82%, O 18%"}, {"frequency_cm-1": 154, "symmetry": "Au", "relative_intensity": 5, "raman_active": false, "kinetic_energy": "Ti 87%"}, {"frequency_cm-1": 157, "symmetry": "Ag", "relative_intensity": null, "raman_active": true, "kinetic_energy": "Ti 70%, O 30%"}, {"frequency_cm-1": 159, "symmetry": "Ag", "relative_intensity": null, "raman_active": true, "kinetic_energy": "O 71%, Ti 29%"}, {"frequency_cm-1": 165, "symmetry": "Ag", "relative_intensity": null, "raman_active": true, "kinetic_energy": "Ti 88%"}, {"frequency_cm-1": 165, "symmetry": "Au", "relative_intensity": 3, "raman_active": false, "kinetic_energy": "Ti 85%"}, {"frequency_cm-1": 173, "symmetry": "Ag", "relative_intensity": null, "raman_active": true, "kinetic_energy": "Ti 85%, O 15%"}, {"frequency_cm-1": 178, "symmetry": "Ag", "relative_intensity": null, "raman_active": true, "kinetic_energy": "Ti 73%, O 27%"}, {"frequency_cm-1": 183, "symmetry": "Au", "relative_intensity": 12, "raman_active": false, "kinetic_energy": "Ti 70%, O 30%"}, {"frequency_cm-1": 183, "symmetry": "Ag", "relative_intensity": null, "raman_active": true, "kinetic_energy": "Ti 77%, O 23%"}, {"frequency_cm-1": 187, "symmetry": "Au", "relative_intensity": 6, "raman_active": false, "kinetic_energy": "O 66%, Ti 34%"}, {"frequency_cm-1": 194, "symmetry": "Ag", "relative_intensity": null, "raman_active": true, "kinetic_energy": "Ti 83%, O 17%"}, {"frequency_cm-1": 199, "symmetry": "Ag", "relative_intensity": null, "raman_active": true, "kinetic_energy": "Ti 73%, O 27%"}, {"frequency_cm-1": 204, "symmetry": "Au", "relative_intensity": 21, "raman_active": false, "kinetic_energy": "Ti 53%, O 47%"}, {"frequency_cm-1": 205, "symmetry": "Ag", "relative_intensity": null, "raman_active": true, "kinetic_energy": "O 64%, Ti 36%"}, {"frequency_cm-1": 212, "symmetry": "Au", "relative_intensity": 66, "raman_active": false, "kinetic_energy": "O 65%, Ti 35%"}, {"frequency_cm-1": 214, "symmetry": "Au", "relative_intensity": 2, "raman_active": false, "kinetic_energy": "Ti 64%, O 36%"}, {"frequency_cm-1": 219, "symmetry": "Ag", "relative_intensity": null, "raman_active": true, "kinetic_energy": "Ti 55%, O 45%"}, {"frequency_cm-1": 221, "symmetry": "Au", "relative_intensity": 20, "raman_active": false, "kinetic_energy": "O 53%, Ti 47%"}, {"frequency_cm-1": 231, "symmetry": "Ag", "relative_intensity": null, "raman_active": true, "kinetic_energy": "O 70%, Ti 30%"}, {"frequency_cm-1": 232, "symmetry": "Au", "relative_intensity": 17, "raman_active": false, "kinetic_energy": "O 66%, Ti 34%"}, {"frequency_cm-1": 237, "symmetry": "Ag", "relative_intensity": null, "raman_active": true, "kinetic_energy": "O 75%, Ti 25%"}, {"frequency_cm-1": 242, "symmetry": "Au", "relative_intensity": 3, "raman_active": false, "kinetic_energy": "O 60%, Ti 40%"}, {"frequency_cm-1": 242, "symmetry": "Ag", "relative_intensity": null, "raman_active": true, "kinetic_energy": "O 52%, Ti 48%"}, {"frequency_cm-1": 245, "symmetry": "Ag", "relative_intensity": null, "raman_active": true, "kinetic_energy": "O 72%, Ti 28%"}, {"frequency_cm-1": 250, "symmetry": "Au", "relative_intensity": 12, "raman_active": false, "kinetic_energy": "O 73%, Ti 27%"}, {"frequency_cm-1": 259, "symmetry": "Au", "relative_intensity": 11, "raman_active": false, "kinetic_energy": "O 68%, Ti 32%"}, {"frequency_cm-1": 264, "symmetry": "Ag", "relative_intensity": null, "raman_active": true, "kinetic_energy": "O 72%, Ti 28%"}, {"frequency_cm-1": 265, "symmetry": "Au", "relative_intensity": 19, "raman_active": false, "kinetic_energy": "Ti 53%, O 47%"}, {"frequency_cm-1": 270, "symmetry": "Au", "relative_intensity": 32, "raman_active": false, "kinetic_energy": "O 71%, Ti 29%"}, {"frequency_cm-1": 271, "symmetry": "Ag", "relative_intensity": null, "raman_active": true, "kinetic_energy": "O 54%, Ti 46%"}, {"frequency_cm-1": 276, "symmetry": "Ag", "relative_intensity": null, "raman_active": true, "kinetic_energy": "O 70%, Ti 30%"}, {"frequency_cm-1": 281, "symmetry": "Au", "relative_intensity": 36, "raman_active": false, "kinetic_energy": "O 79%, Ti 21%"}, {"frequency_cm-1": 283, "symmetry": "Au", "relative_intensity": 11, "raman_active": false, "kinetic_energy": "O 61%, Ti 39%"}, {"frequency_cm-1": 286, "symmetry": "Ag", "relative_intensity": null, "raman_active": true, "kinetic_energy": "O 57%, Ti 43%"}, {"frequency_cm-1": 289, "symmetry": "Au", "relative_intensity": 3, "raman_active": false, "kinetic_energy": "O 71%, Ti 29%"}, {"frequency_cm-1": 292, "symmetry": "Au", "relative_intensity": 39, "raman_active": false, "kinetic_energy": "O 82%, Ti 18%"}, {"frequency_cm-1": 292, "symmetry": "Ag", "relative_intensity": null, "raman_active": true, "kinetic_energy": "O 71%, Ti 29%"}, {"frequency_cm-1": 295, "symmetry": "Ag", "relative_intensity": null, "raman_active": true, "kinetic_energy": "O 84%, Ti 16%"}, {"frequency_cm-1": 296, "symmetry": "Au", "relative_intensity": 100, "raman_active": false, "kinetic_energy": "O 67%, Ti 33%"}, {"frequency_cm-1": 301, "symmetry": "Au", "relative_intensity": 14, "raman_active": false, "kinetic_energy": "O 83%, Ti 17%"}, {"frequency_cm-1": 305, "symmetry": "Ag", "relative_intensity": null, "raman_active": true, "kinetic_energy": "Ti 51%, O 49%"}, {"frequency_cm-1": 314, "symmetry": "Au", "relative_intensity": 8, "raman_active": false, "kinetic_energy": "O 59%, Ti 41%"}, {"frequency_cm-1": 316, "symmetry": "Ag", "relative_intensity": null, "raman_active": true, "kinetic_energy": "O 71%, Ti 29%"}, {"frequency_cm-1": 327, "symmetry": "Ag", "relative_intensity": null, "raman_active": true, "kinetic_energy": "O 69%, Ti 31%"}, {"frequency_cm-1": 330, "symmetry": "Au", "relative_intensity": 2, "raman_active": false, "kinetic_energy": "O 55%, Ti 45%"}, {"frequency_cm-1": 333, "symmetry": "Ag", "relative_intensity": null, "raman_active": true, "kinetic_energy": "O 61%, Ti 39%"}, {"frequency_cm-1": 333, "symmetry": "Au", "relative_intensity": 2, "raman_active": false, "kinetic_energy": "O 75%, Ti 25%"}, {"frequency_cm-1": 344, "symmetry": "Ag", "relative_intensity": null, "raman_active": true, "kinetic_energy": "O 62%, Ti 38%"}, {"frequency_cm-1": 346, "symmetry": "Au", "relative_intensity": 9, "raman_active": false, "kinetic_energy": "O 74%, Ti 26%"}, {"frequency_cm-1": 352, "symmetry": "Au", "relative_intensity": 4, "raman_active": false, "kinetic_energy": "O 62%, Ti 38%"}, {"frequency_cm-1": 354, "symmetry": "Ag", "relative_intensity": null, "raman_active": true, "kinetic_energy": "O 63%, Ti 37%"}, {"frequency_cm-1": 359, "symmetry": "Ag", "relative_intensity": null, "raman_active": true, "kinetic_energy": "O 51%, Ti 49%"}, {"frequency_cm-1": 363, "symmetry": "Ag", "relative_intensity": null, "raman_active": true, "kinetic_energy": "Ti 52%, O 48%"}, {"frequency_cm-1": 364, "symmetry": "Au", "relative_intensity": 9, "raman_active": false, "kinetic_energy": "O 63%, Ti 37%"}, {"frequency_cm-1": 366, "symmetry": "Au", "relative_intensity": 8, "raman_active": false, "kinetic_energy": "Ti 58%, O 42%"}, {"frequency_cm-1": 366, "symmetry": "Ag", "relative_intensity": null, "raman_active": true, "kinetic_energy": "O 59%, Ti 41%"}, {"frequency_cm-1": 371, "symmetry": "Au", "relative_intensity": 23, "raman_active": false, "kinetic_energy": "Ti 54%, O 46%"}, {"frequency_cm-1": 372, "symmetry": "Ag", "relative_intensity": null, "raman_active": true, "kinetic_energy": "O 65%, Ti 35%"}, {"frequency_cm-1": 377, "symmetry": "Au", "relative_intensity": 10, "raman_active": false, "kinetic_energy": "O 58%, Ti 42%"}, {"frequency_cm-1": 380, "symmetry": "Ag", "relative_intensity": null, "raman_active": true, "kinetic_energy": "O 74%, Ti 26%", "motion": "stretches Ti–O"}, {"frequency_cm-1": 389, "symmetry": "Au", "relative_intensity": 1, "raman_active": false, "kinetic_energy": "O 82%, Ti 18%", "motion": "stretches Ti–O"}, {"frequency_cm-1": 392, "symmetry": "Ag", "relative_intensity": null, "raman_active": true, "kinetic_energy": "O 87%", "motion": "stretches Ti–O"}, {"frequency_cm-1": 397, "symmetry": "Au", "relative_intensity": 6, "raman_active": false, "kinetic_energy": "O 86%", "motion": "stretches Ti–O"}, {"frequency_cm-1": 401, "symmetry": "Ag", "relative_intensity": null, "raman_active": true, "kinetic_energy": "O 86%"}, {"frequency_cm-1": 402, "symmetry": "Au", "relative_intensity": 4, "raman_active": false, "kinetic_energy": "O 75%, Ti 25%"}, {"frequency_cm-1": 406, "symmetry": "Au", "relative_intensity": 0, "raman_active": false, "kinetic_energy": "O 79%, Ti 21%"}, {"frequency_cm-1": 407, "symmetry": "Ag", "relative_intensity": null, "raman_active": true, "kinetic_energy": "O 86%", "motion": "stretches Ti–O"}, {"frequency_cm-1": 409, "symmetry": "Ag", "relative_intensity": null, "raman_active": true, "kinetic_energy": "O 79%, Ti 21%", "motion": "stretches Ti–O"}, {"frequency_cm-1": 418, "symmetry": "Ag", "relative_intensity": null, "raman_active": true, "kinetic_energy": "O 88%"}, {"frequency_cm-1": 423, "symmetry": "Ag", "relative_intensity": null, "raman_active": true, "kinetic_energy": "O 71%, Ti 29%", "motion": "stretches Ti–O"}, {"frequency_cm-1": 426, "symmetry": "Au", "relative_intensity": 2, "raman_active": false, "kinetic_energy": "O 72%, Ti 28%"}, {"frequency_cm-1": 426, "symmetry": "Au", "relative_intensity": 17, "raman_active": false, "kinetic_energy": "O 58%, Ti 42%", "motion": "stretches Ti–O"}, {"frequency_cm-1": 429, "symmetry": "Au", "relative_intensity": 3, "raman_active": false, "kinetic_energy": "O 56%, Ti 44%"}, {"frequency_cm-1": 430, "symmetry": "Ag", "relative_intensity": null, "raman_active": true, "kinetic_energy": "O 74%, Ti 26%", "motion": "stretches Ti–O"}, {"frequency_cm-1": 432, "symmetry": "Au", "relative_intensity": 5, "raman_active": false, "kinetic_energy": "O 84%, Ti 16%", "motion": "stretches Ti–O"}, {"frequency_cm-1": 437, "symmetry": "Ag", "relative_intensity": null, "raman_active": true, "kinetic_energy": "O 80%, Ti 20%"}, {"frequency_cm-1": 440, "symmetry": "Au", "relative_intensity": 1, "raman_active": false, "kinetic_energy": "O 81%, Ti 19%", "motion": "stretches Ti–O"}, {"frequency_cm-1": 446, "symmetry": "Au", "relative_intensity": 16, "raman_active": false, "kinetic_energy": "O 80%, Ti 20%", "motion": "stretches Ti–O"}, {"frequency_cm-1": 446, "symmetry": "Ag", "relative_intensity": null, "raman_active": true, "kinetic_energy": "O 90%", "motion": "stretches Ti–O"}, {"frequency_cm-1": 447, "symmetry": "Ag", "relative_intensity": null, "raman_active": true, "kinetic_energy": "O 86%", "motion": "stretches Ti–O"}, {"frequency_cm-1": 452, "symmetry": "Au", "relative_intensity": 8, "raman_active": false, "kinetic_energy": "O 82%, Ti 18%", "motion": "stretches Ti–O"}, {"frequency_cm-1": 453, "symmetry": "Ag", "relative_intensity": null, "raman_active": true, "kinetic_energy": "O 79%, Ti 21%", "motion": "stretches Ti–O"}, {"frequency_cm-1": 455, "symmetry": "Au", "relative_intensity": 8, "raman_active": false, "kinetic_energy": "O 65%, Ti 35%", "motion": "stretches Ti–O"}, {"frequency_cm-1": 460, "symmetry": "Ag", "relative_intensity": null, "raman_active": true, "kinetic_energy": "O 74%, Ti 26%"}, {"frequency_cm-1": 463, "symmetry": "Au", "relative_intensity": 10, "raman_active": false, "kinetic_energy": "O 76%, Ti 24%", "motion": "stretches Ti–O"}, {"frequency_cm-1": 471, "symmetry": "Ag", "relative_intensity": null, "raman_active": true, "kinetic_energy": "O 87%", "motion": "stretches Ti–O"}, {"frequency_cm-1": 472, "symmetry": "Au", "relative_intensity": 7, "raman_active": false, "kinetic_energy": "O 79%, Ti 21%", "motion": "stretches Ti–O"}, {"frequency_cm-1": 476, "symmetry": "Au", "relative_intensity": 8, "raman_active": false, "kinetic_energy": "O 82%, Ti 18%", "motion": "stretches Ti–O"}, {"frequency_cm-1": 479, "symmetry": "Ag", "relative_intensity": null, "raman_active": true, "kinetic_energy": "O 79%, Ti 21%", "motion": "stretches Ti–O"}, {"frequency_cm-1": 482, "symmetry": "Ag", "relative_intensity": null, "raman_active": true, "kinetic_energy": "O 83%, Ti 17%"}, {"frequency_cm-1": 490, "symmetry": "Ag", "relative_intensity": null, "raman_active": true, "kinetic_energy": "O 72%, Ti 28%", "motion": "stretches Ti–O"}, {"frequency_cm-1": 499, "symmetry": "Au", "relative_intensity": 29, "raman_active": false, "kinetic_energy": "O 77%, Ti 23%", "motion": "stretches Ti–O"}, {"frequency_cm-1": 501, "symmetry": "Ag", "relative_intensity": null, "raman_active": true, "kinetic_energy": "O 65%, Ti 35%"}, {"frequency_cm-1": 503, "symmetry": "Au", "relative_intensity": 47, "raman_active": false, "kinetic_energy": "O 70%, Ti 30%", "motion": "stretches Ti–O"}, {"frequency_cm-1": 506, "symmetry": "Ag", "relative_intensity": null, "raman_active": true, "kinetic_energy": "O 74%, Ti 26%"}, {"frequency_cm-1": 511, "symmetry": "Au", "relative_intensity": 7, "raman_active": false, "kinetic_energy": "O 85%, Ti 15%", "motion": "stretches Ti–O"}, {"frequency_cm-1": 524, "symmetry": "Ag", "relative_intensity": null, "raman_active": true, "kinetic_energy": "O 76%, Ti 24%", "motion": "stretches Ti–O"}, {"frequency_cm-1": 528, "symmetry": "Ag", "relative_intensity": null, "raman_active": true, "kinetic_energy": "O 75%, Ti 25%", "motion": "stretches Ti–O"}, {"frequency_cm-1": 529, "symmetry": "Au", "relative_intensity": 20, "raman_active": false, "kinetic_energy": "O 84%, Ti 16%", "motion": "stretches Ti–O"}, {"frequency_cm-1": 535, "symmetry": "Ag", "relative_intensity": null, "raman_active": true, "kinetic_energy": "O 87%", "motion": "stretches Ti–O"}, {"frequency_cm-1": 538, "symmetry": "Au", "relative_intensity": 6, "raman_active": false, "kinetic_energy": "O 88%", "motion": "stretches Ti–O"}, {"frequency_cm-1": 541, "symmetry": "Au", "relative_intensity": 4, "raman_active": false, "kinetic_energy": "O 88%", "motion": "stretches Ti–O"}, {"frequency_cm-1": 554, "symmetry": "Ag", "relative_intensity": null, "raman_active": true, "kinetic_energy": "O 85%", "motion": "stretches Ti–O"}, {"frequency_cm-1": 556, "symmetry": "Au", "relative_intensity": 3, "raman_active": false, "kinetic_energy": "O 90%", "motion": "stretches Ti–O"}, {"frequency_cm-1": 564, "symmetry": "Ag", "relative_intensity": null, "raman_active": true, "kinetic_energy": "O 87%", "motion": "stretches Ti–O"}, {"frequency_cm-1": 568, "symmetry": "Au", "relative_intensity": 24, "raman_active": false, "kinetic_energy": "O 90%", "motion": "stretches Ti–O"}, {"frequency_cm-1": 578, "symmetry": "Ag", "relative_intensity": null, "raman_active": true, "kinetic_energy": "O 90%", "motion": "stretches Ti–O"}, {"frequency_cm-1": 579, "symmetry": "Au", "relative_intensity": 6, "raman_active": false, "kinetic_energy": "O 87%", "motion": "stretches Ti–O"}, {"frequency_cm-1": 585, "symmetry": "Ag", "relative_intensity": null, "raman_active": true, "kinetic_energy": "O 90%", "motion": "stretches Ti–O"}, {"frequency_cm-1": 592, "symmetry": "Au", "relative_intensity": 34, "raman_active": false, "kinetic_energy": "O 85%", "motion": "stretches Ti–O"}, {"frequency_cm-1": 598, "symmetry": "Ag", "relative_intensity": null, "raman_active": true, "kinetic_energy": "O 91%", "motion": "stretches Ti–O"}, {"frequency_cm-1": 600, "symmetry": "Ag", "relative_intensity": null, "raman_active": true, "kinetic_energy": "O 82%, Ti 18%", "motion": "stretches Ti–O"}, {"frequency_cm-1": 625, "symmetry": "Ag", "relative_intensity": null, "raman_active": true, "kinetic_energy": "O 84%, Ti 16%", "motion": "stretches Ti–O"}, {"frequency_cm-1": 626, "symmetry": "Au", "relative_intensity": 24, "raman_active": false, "kinetic_energy": "O 81%, Ti 19%", "motion": "stretches Ti–O"}, {"frequency_cm-1": 647, "symmetry": "Au", "relative_intensity": 17, "raman_active": false, "kinetic_energy": "O 88%", "motion": "stretches Ti–O"}, {"frequency_cm-1": 696, "symmetry": "Au", "relative_intensity": 0, "raman_active": false, "kinetic_energy": "O 92%", "motion": "stretches Ti–O"}, {"frequency_cm-1": 711, "symmetry": "Ag", "relative_intensity": null, "raman_active": true, "kinetic_energy": "O 94%", "motion": "stretches Ti–O"}, {"frequency_cm-1": 717, "symmetry": "Au", "relative_intensity": 2, "raman_active": false, "kinetic_energy": "O 93%", "motion": "stretches Ti–O"}, {"frequency_cm-1": 728, "symmetry": "Au", "relative_intensity": 5, "raman_active": false, "kinetic_energy": "O 92%", "motion": "stretches Ti–O"}, {"frequency_cm-1": 731, "symmetry": "Ag", "relative_intensity": null, "raman_active": true, "kinetic_energy": "O 87%", "motion": "stretches Ti–O"}, {"frequency_cm-1": 747, "symmetry": "Ag", "relative_intensity": null, "raman_active": true, "kinetic_energy": "O 87%", "motion": "stretches Ti–O"}, {"frequency_cm-1": 758, "symmetry": "Au", "relative_intensity": 2, "raman_active": false, "kinetic_energy": "O 83%, Ti 17%", "motion": "stretches Ti–O"}, {"frequency_cm-1": 773, "symmetry": "Au", "relative_intensity": 8, "raman_active": false, "kinetic_energy": "O 96%", "motion": "stretches Ti–O"}, {"frequency_cm-1": 778, "symmetry": "Ag", "relative_intensity": null, "raman_active": true, "kinetic_energy": "O 83%, Ti 17%", "motion": "stretches Ti–O"}, {"frequency_cm-1": 805, "symmetry": "Ag", "relative_intensity": null, "raman_active": true, "kinetic_energy": "O 95%", "motion": "stretches Ti–O"}]}, "ground_state": {"method": "r²SCAN+U", "program": "dft", "energy_above_hull_meV_per_atom": 5, "magnetic_order": "antiferromagnetic", "kind_of_order_is_decided_in_this_method": false}, "notes_on_the_results": {"notes": ["The Born charges, as means over directions and each element's atoms, are 5.34 for Ti and −2.85 for O. A line's dipole needn't follow from the mean Born charges, since their principal values run from 1.01 to 8.43 for Ti and from −5.75 to 0.01 for O.", "The remaining notes are on the crystal's structure and ground state.", "Against the structure on which the magnetic orders were first compared, the lowest one's relaxation shifts atoms by up to 0.10 Å."]}, "run_times": {"this_property": ["r²SCAN+U finite-difference Γ-point phonons with their ground state (46 atoms, 96 k-points, spin-polarised): 7.9 h on 16 vCPUs (AMD EPYC).", "r²SCAN+U single point with Berry-phase polarisation, 139 runs (46 atoms, 126 k-points, spin-polarised): 13 to 27 min each on 32 vCPUs, summing to 35 h.", "HSE06 single point (46 atoms, 24 k-points, spin-polarised): 6.1 min on 16 vCPUs (AMD EPYC).", "HSE06 DFPT permittivity and Born charges with their ground state (46 atoms, 24 k-points, spin-polarised): 4.1 h on 32 vCPUs (AMD EPYC).", "Together these used 1380 vCPU-hours."]}}